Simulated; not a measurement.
{"formula": "Li2CdI4", "space_group": "I-4", "property": "spin–orbit splittings at the band edges", "method": {"name": "r²SCAN with spin–orbit coupling", "program": "dft", "known_error": "In our tests on 11 semiconductors with no atom heavier than tellurium, r²SCAN's split-off energies were typically 5% under the measured ones (in Carrier and Wei, arXiv:cond-mat/0403409), while its gaps are usually too narrow, and its spin splittings have had only one test against measurement (Sakano et al., arXiv:1205.3005)."}, "notes": ["The bands, and so the gap, were made self-consistent with spin–orbit coupling, with no atom moved.", "The remaining notes are on the crystal's structure and ground state.", "The gap of a halide in r²SCAN+rVV10 is typically 25 to 35% too narrow, by our tests.", "With spin–orbit coupling a gap in r²SCAN+rVV10 is usually too narrow, so it needn't be nearer the real one than the gap without."], "values": {"r²SCAN_gap_without_the_coupling_eV": 3.45, "r²SCAN_gap_with_the_coupling_eV": 3.13, "valence_top_at": "Γ", "conduction_bottom_at": "Γ", "valence_split_off_energy_eV": 0.93, "valence_spin_splitting_meV": 0, "valence_spin_splitting_coefficient_α_eV_Å": "under 0.05", "conduction_spin_splitting_meV": 0, "conduction_spin_splitting_coefficient_α_eV_Å": 0.09}, "structure": {"cell": {"a": 6.277, "c": 12.663}, "sites": [["Li", "2a", 0, 0, 0], ["Li", "2c", 0, 0.5, 0.25], ["Cd", "2b", 0, 0, 0.5], ["I", "8g", 0.2365, 0.2555, 0.8683]], "relaxed_in": "r²SCAN+rVV10", "starting_structure": "a calculated one from the Open Quantum Materials Database"}, "ground_state": {"method": "r²SCAN+rVV10", "program": "dft", "energy_above_hull_meV_per_atom": 18, "magnetic_order": "none"}, "notes_on_the_results": {"notes": ["Without the coupling, the valence edge at Γ has three levels within 68 meV. With it, the second pair of levels there lies 43 meV lower than the first, and the third 951 meV lower. That fits one threefold level which the crystal field has split, with a split-off energy of 928 meV, though the levels' orbitals weren't examined.", "Without the coupling, the conduction edge isn't a threefold level that lies clear of the other bands, so it gets no split-off energy.", "Spins at the valence edge: the band's two branches lie within 1 meV of each other. Near Γ they have no splitting that is linear in k, or one with a coefficient under 0.05 eV Å. The fit gives about 0.033, which is too small to be resolved here.", "Spins at the conduction edge: the band's two branches lie within 1 meV of each other. Near Γ they part by 2αk, with a linear coefficient α of 0.09 eV Å across [0 0 1] and next to nothing along it. The spins turn the opposite way to k as k goes round the point, in Dresselhaus's pattern. Their component along any one axis makes up at most 50% of their squared length, with each direction of k weighted by its splitting squared. Rashba's pattern makes up 0% of the spins' squared length, with the same weights."]}, "run_times": {"this_property": ["r²SCAN single point, 2 runs (7 atoms): 9 s (144 k-points) and 12 s (36 k-points) on 4 vCPUs.", "r²SCAN single point with band energies, 2 runs (7 atoms, 36 k-points): 12 s (bands at 49 k-points) and 13 s (bands at 13 k-points) on 4 vCPUs.", "r²SCAN+SOC single point with band energies (7 atoms, 36 k-points, with a search for the band edges over many further k-points): 17 s on 16 vCPUs (Intel Xeon).", "Together these used 7.6 vCPU-minutes."]}}